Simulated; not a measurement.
{"formula": "FePd4Zn3", "space_group": "P4/mmm", "property": "orbital make-up of the electronic states", "method": {"name": "r²SCAN, with Löwdin's projections of the states", "program": "our DFT code", "known_error": "In our tests on 61 crystals, our DFT code and VASP agreed within 0.05 eV on a centre and 1 point on a share nine times in ten, but another choice of orbitals often changes a share by 10 to 60% of itself, and typically moves a centre by 0.1 eV, or by 0.3 for an early metal's d and 0.7 for a metal's p."}, "notes": ["Our DFT code projects the states on free atoms' orbitals, made orthogonal by Löwdin's method, and our own script averages over energy, so counts and shares are approximate.", "A shell's centre is the mean energy of the middle 80% of its filled states, over all its element's atoms, and its marks are the means around their 10% and 90% points. Its count includes its share of the bonds, so a formally empty shell has one too.", "In our tests against measurement (in arXiv:1505.05245 and arXiv:2007.11150), r²SCAN put the d states of Zn and Cd 1.6 to 3.2 eV too high.", "Energies are from the Fermi level, and states are counted down to −12 eV, or −17 for Zn 3d. A shell may have gaps between its marks, so its centre is a mean and needn't be a level. Weight in a distant band can pull a mark far out, and the centre too.", "Densities of states are of both spins, and are converged to about 5%, except beside narrow peaks and in dips. Those at the Fermi level are averaged over about 0.1 eV, so beside a steep edge they take in its tail.", "The rest of the states lies in shells that aren't named, such as most elements' outer s, or in no orbital, as between the atoms. Most metals' empty p shells aren't projected on, so their neighbours' counts and shares take in part of that weight.", "The remaining notes are on the crystal's structure and ground state.", "r²SCAN puts the magnetic metals Cr, Fe and Co too low in energy beside many of their compounds, so one that has been made can seem unstable, most of all where that element is among its competing phases.", "r²SCAN can give a metal moments that are too large, or that the real one lacks, and can choose the wrong order."], "structure": {"cell": {"a": 2.843, "c": 13.744}, "sites": [["Fe", "1a", 0, 0, 0], ["Pd", "2h", 0.5, 0.5, 0.1267], ["Pd", "2h", 0.5, 0.5, 0.3757], ["Zn", "1b", 0, 0, 0.5], ["Zn", "2g", 0, 0, 0.2511]], "relaxed_in": "r²SCAN", "starting_structure": "a calculated one from the Alexandria database"}, "values": {"filled_shells": {"Fe 3d": {"electrons_per_atom": 6.5, "centre_eV": -3.5, "lower_mark_eV": -5.3, "upper_mark_eV": -0.7}, "Pd 4d": {"electrons_per_atom": 9.5, "centre_eV": -3.37, "lower_mark_eV": -5.5, "upper_mark_eV": -1.9}, "Zn 3d": {"electrons_per_atom": 10.0, "centre_eV": -7.48, "lower_mark_eV": -7.9, "upper_mark_eV": -6.6}}, "states_at_the_fermi_level_per_eV_per_atom": 0.4, "mean_states_per_eV_per_atom_in_ranges_from_the_fermi_level": {"−1.5 to 0 eV": 0.36, "−0.3 to 0 eV": 0.43, "0 to 0.3 eV": 0.38, "0 to 1.5 eV": 0.49}, "shares_at_the_fermi_level_percent": {"Fe 3d": 44, "Pd 4d": 20, "Zn 3d": 1, "the rest": 36}, "states_at_the_fermi_level_per_eV_per_atom_of_its_element": {"Fe 3d": 1.39, "Pd 4d": 0.16, "Zn 3d": 0.006}}, "ground_state": {"method": "r²SCAN", "program": "our DFT code", "energy_above_hull_meV_per_atom": 18, "magnetic_order": "antiferromagnetic"}, "notes_on_the_results": {"notes": ["Within 1.5 eV of the Fermi level the density of states, per eV and atom and averaged over about 0.1 eV, is highest (0.63) at +1.05 eV. Within 1.5 eV of the Fermi level it is lowest (0.30) at −0.65 eV."]}, "run_times": {"this_property": ["Our DFT code, r²SCAN single point with density of states (16 atoms, 432 k-points, 1,587-point k-mesh for the density of states, spin-polarised): 56 s on 16 vCPUs (AMD EPYC)."]}}